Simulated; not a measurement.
{"formula": "Fe3Co4Rh", "space_group": "P4/mmm", "property": "magnetic moments under pressure", "method": {"name": "r²SCAN, from cells of slightly less and more volume with the shape and atoms relaxed, at 0 K", "program": "dft", "known_error": "In our tests of r²SCAN on three strongly magnetic metals, the net moment's fall with pressure was within 12% of the measured one in two of them, but three times too small in YFe₂, and in 29 crystals whose d ln m/d ln V was 1 or more, another meta-GGA found no magnetic order in half, and typically differed by a factor of two in the rest."}, "notes": ["The remaining notes are on the crystal's structure and ground state.", "r²SCAN puts the magnetic metals Cr, Fe and Co too low in energy beside many of their compounds, so one that has been made can seem unstable, most of all where that element is among its competing phases.", "r²SCAN can give a metal moments that are too large, or that the real one lacks, and can choose the wrong order."], "caution": "The crystal's structure or ground state is in some doubt; see the notes after the results.", "structure": {"cell": {"a": 4.004, "c": 5.866}, "sites": [["Fe", "1a", 0, 0, 0], ["Fe", "1b", 0, 0, 0.5], ["Fe", "1c", 0.5, 0.5, 0], ["Co", "4i", 0, 0.5, 0.2392], ["Rh", "1d", 0.5, 0.5, 0.5]], "relaxed_in": "r²SCAN", "starting_structure": "a calculated one from the Alexandria database"}, "values": {"log_moment_slope_with_log_volume": 0.47, "hydrostatic_bulk_modulus_GPa": 200}, "ground_state": {"method": "r²SCAN", "program": "dft", "energy_above_hull_meV_per_atom": 34, "magnetic_order": "ferromagnetic"}, "notes_on_the_results": {"notes": ["With 2% less and more volume (steps of 0.02 in ln V), and the shape and atoms relaxed, in the same magnetic order, the pressure changes by +4.23 and −3.78 GPa, which is a bulk modulus of 200 GPa. Each 1% of volume changes a by 0.38% and c by 0.24%.", "The integral of the spin density's size, which is 2.41 μB per atom, changes by −0.90% when squeezed and by +0.97% when stretched, so d ln m/d ln V is 0.47. The net moment changes by −0.133 and +0.150 μB per formula unit.", "The remaining notes are on the crystal's structure and ground state.", "The ground state leaves out spin–orbit coupling, which is strong on Rh, and can change or remove the moments, and with them the order and any gap."]}, "run_times": {"this_property": ["r²SCAN relaxation in a fixed cell, 7 runs (8 atoms, 864 k-points, spin-polarised): from 14 s (1 step) to 30 s (3 steps) on 16 vCPUs (Intel Xeon), summing to 2.6 min."]}}